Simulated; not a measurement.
{"material": "amorphous SiO₂/largely crystalline HfO₂ with an oxide layer of 50% Sc and 50% Y", "family": "dipole layers between amorphous silica and largely crystalline hafnia", "design": {"dopant": "Y", "codopant": "Sc", "share": 50}, "added_cations_1e14_per_cm2": {"Sc": 3.63, "Y": 3.63}, "method": "Learned potentials made this structure. NEP89 quenched the two films, and PET-MAD relaxed them, and then, with every mass set to 25 u, melted the middle of the stack at 5000 K, held it at 3200 K for 4.5 ps, cooled it to 1400 K in 9 ps and then to 100 K, and relaxed it. r²SCAN at 500 eV (PAW, Γ point, dipole correction) then relaxed it for up to 12 steps, towards 0.12 eV/Å. Atoms tagged 0 stayed where the potentials put them, and those tagged 2 moved as one body. The undoped stacks' and crystalline oxides' values were calculated beforehand in the DFT code, with the same PAW files. A threshold shift is the vacuum step of a blank, which is the same stack with a layer of HfO₂, less this stack's.", "check_against_measurements": "This method missed its check: for six elements, differences between mean shifts were 0.32 V off, where 0.25 was allowed and predicting no change gives 0.44. That supports a large change's direction, and not its size. The other quantities are unchecked. Measured with Sc alone, in other stacks: −0.05 V for a whole film of its oxide, with fixed charge taken out (Adachi et al., ECS Transactions 11(4), 157, 2007). Measured with Y alone, in other stacks: −0.14 V for 0.1 nm of its oxide, and −0.22 V for 0.7 nm (Zheng et al., IEEE Transactions on Electron Devices, 2022).", "limits": "There is no silicon channel, gate metal or fixed charge, and the layer was put at the interface by hand. The potentials have no explicit long-range electrostatics. PET-MAD's energies favour large dipoles more than r²SCAN's do, so it probably exaggerates differences between layers. The slab's free faces can set its gap. The melt's height is fixed by an assumed volume for each oxide, which the added thickness mostly repeats.", "note": "This is one small glass. Its step scatters from glass to glass by 0.6 to 1.2 V, depending on the layer, so only the mean of many is a prediction. A state's shares are as the DFT code divides it among the atoms, and another division would give other shares.", "zero_of_the_shifts": "The blank only adds HfO₂ to HfO₂, which should shift nothing, yet its vacuum step lies 0.26 ± 0.05 V from that of the stack with no layer, for an unknown cause. So the zero of these shifts is unsure by about that much, and those from the blank were mostly more negative than the measured ones.", "threshold_shift_of_all_cells_V": {"mean": -0.287, "standard_error": 0.081, "cells": 128, "mean_from_the_stack_with_no_layer": -0.023}, "r2SCAN": {"vacuum_step_hafnia_less_silica_eV": -0.885, "slab_gap_eV": 3.995, "highest_filled_state_shares": {"O": 0.94, "Si": 0.02, "Hf": 0.01, "Sc": 0.0, "Y": 0.03}, "lowest_empty_state_shares": {"O": 0.37, "Si": 0.0, "Hf": 0.28, "Sc": 0.31, "Y": 0.04}, "threshold_shift_V": -0.51, "largest_force_left_eV_per_angstrom": 0.093, "dopants": {"Sc": {"effective_coordination_number": 4.52, "oxygen_bond_angstrom": 2.061, "share_of_its_oxygens_on_Si": 0.33, "share_of_its_oxygens_on_Hf": 0.72}, "Y": {"effective_coordination_number": 5.8, "oxygen_bond_angstrom": 2.303, "share_of_its_oxygens_on_Si": 0.42, "share_of_its_oxygens_on_Hf": 0.68}}, "Si_O_Si_bridges": 41, "oxygens_on_one_Si": 14, "O_O_bonds": 0}, "structure_from_the_learned_potentials": {"cell_angstrom": [10.5, 10.5, 29.0], "elements": "O O Si O Si O O O O O Si Si O O O O O O O Si O O Si O O O O O Si O O O O Si O Si O Si O O Si O O O Si O O O Si O Si Si Si Si Si O O O O O O O O O Si Si Si Si O Si O Si O O O Hf O O O O O O O Hf Hf O O O O O Hf Hf O O O O O O Hf Hf O O Hf O Hf O O Hf Hf O Hf Hf O O Hf O Hf O O Hf O O O O O O Hf O Hf O O Hf O O O Hf O Hf Hf O O Hf Hf O O O O O Sc O O O O O Y Sc Y Y Sc Y Sc O O O", "tags": "11101100100001111100010011001010101110101001101101000000001100000111111121221212111222211121221111211111122112211222122221212222112211121122211211111111111111111111", "positions_angstrom": [[2.265, 0.316, 12.725], [10.236, 4.006, 9.409], [1.93, 0.621, 9.545], [2.556, 7.418, 8.771], [3.61, 0.896, 11.977], [7.457, 5.43, 16.54], [2.048, 0.667, 7.944], [3.734, 3.728, 6.011], [1.553, 9.577, 9.918], [0.396, 8.59, 7.727], [4.088, 7.032, 8.421], [5.14, 9.681, 6.892], [4.251, 5.845, 7.334], [0.197, 3.291, 11.998], [7.381, 10.17, 12.618], [7.769, 3.93, 12.682], [0.096, 7.431, 10.009], [4.001, 2.235, 12.787], [7.866, 5.01, 7.622], [4.957, 4.532, 6.695], [5.914, 10.472, 8.094], [8.32, 10.485, 9.208], [1.022, 4.642, 8.585], [4.654, 8.32, 7.631], [4.799, 10.337, 12.007], [6.439, 9.1, 10.344], [7.579, 8.41, 7.923], [7.849, 2.363, 8.361], [10.346, 2.807, 10.511], [9.134, 9.117, 5.85], [1.806, 8.518, 14.562], [1.551, 3.405, 7.673], [7.229, 4.287, 10.007], [1.189, 8.236, 9.075], [0.381, 1.232, 16.011], [10.008, 6.961, 11.464], [5.313, 7.809, 12.32], [7.139, 3.821, 8.441], [3.262, 6.477, 11.548], [9.204, 5.132, 5.479], [2.095, 5.335, 11.496], [6.347, 9.361, 5.817], [3.873, 10.435, 6.219], [1.997, 4.97, 9.865], [6.293, 10.314, 11.462], [7.524, 7.031, 5.736], [5.816, 5.374, 11.847], [0.748, 1.618, 9.948], [2.306, 0.413, 6.361], [3.224, 1.09, 10.386], [7.704, 5.474, 6.073], [7.001, 9.549, 8.917], [0.225, 5.644, 5.866], [2.143, 3.384, 6.131], [7.676, 8.526, 6.297], [5.615, 3.677, 7.912], [6.231, 4.824, 5.667], [2.024, 1.841, 5.627], [5.013, 6.753, 9.721], [8.896, 2.115, 10.79], [0.423, 7.21, 5.41], [0.58, 5.734, 7.46], [1.295, 9.807, 5.695], [1.266, 4.502, 5.302], [0.193, 8.676, 6.135], [4.849, 6.639, 11.332], [7.406, 4.947, 11.477], [7.882, 1.451, 9.721], [8.545, 6.168, 11.416], [9.367, 0.646, 15.907], [9.849, 8.243, 12.5], [5.354, 7.686, 13.975], [9.125, 6.903, 21.863], [2.625, 4.484, 15.245], [7.375, 9.656, 23.637], [5.628, 8.367, 23.257], [2.092, 0.15, 17.827], [2.13, 4.383, 21.674], [4.136, 8.585, 19.356], [3.879, 1.973, 23.696], [9.14, 0.321, 17.539], [10.348, 1.054, 13.346], [5.66, 3.279, 15.882], [9.131, 3.124, 23.262], [0.377, 0.539, 22.163], [5.633, 4.375, 21.677], [0.381, 1.973, 23.69], [0.341, 0.116, 19.817], [9.35, 7.945, 18.43], [1.88, 2.913, 17.696], [9.126, 8.368, 23.256], [7.57, 6.675, 18.198], [3.872, 9.657, 23.631], [7.376, 7.215, 23.684], [0.426, 2.856, 19.78], [2.17, 5.408, 18.101], [4.092, 3.229, 19.143], [3.295, 7.57, 16.669], [7.377, 5.784, 22.157], [7.52, 3.511, 16.667], [5.508, 6.027, 18.282], [7.098, 3.395, 18.645], [5.594, 10.056, 19.281], [4.981, 0.293, 17.527], [2.306, 9.741, 19.576], [3.874, 7.217, 23.683], [3.877, 4.412, 23.629], [0.452, 1.448, 18.104], [0.39, 6.678, 18.243], [0.373, 9.658, 23.628], [3.875, 5.786, 22.157], [9.232, 2.692, 13.423], [7.461, 5.599, 19.991], [7.381, 1.971, 23.698], [3.878, 0.539, 22.169], [0.379, 4.414, 23.625], [3.654, 6.882, 18.528], [5.631, 9.626, 21.679], [2.128, 6.906, 21.859], [5.631, 3.121, 23.264], [2.13, 1.653, 21.875], [6.931, 8.57, 18.74], [5.627, 6.899, 21.867], [1.754, 7.873, 19.067], [2.124, 9.629, 21.673], [9.129, 4.378, 21.674], [2.13, 3.125, 23.259], [5.63, 1.65, 21.882], [2.437, 6.699, 15.169], [0.71, 6.246, 16.225], [9.128, 1.654, 21.878], [7.379, 0.536, 22.17], [0.402, 5.441, 19.997], [10.45, 3.632, 14.622], [3.119, 1.467, 15.333], [2.126, 8.369, 23.253], [3.783, 5.546, 20.11], [5.608, 4.462, 19.591], [0.376, 5.788, 22.152], [7.382, 4.412, 23.632], [9.121, 9.629, 21.677], [9.272, 4.034, 19.506], [2.181, 4.01, 19.54], [0.378, 7.218, 23.679], [0.712, 6.031, 12.042], [4.374, 6.363, 14.307], [4.771, 8.988, 14.664], [8.368, 1.886, 15.315], [0.906, 4.171, 16.308], [6.916, 7.476, 14.332], [2.625, 4.288, 12.58], [9.28, 5.459, 18.156], [9.314, 9.778, 15.004], [6.531, 1.213, 10.601], [4.051, 2.238, 17.092], [8.797, 9.707, 19.313], [1.802, 2.382, 13.75], [4.544, 4.11, 13.92], [8.181, 8.787, 13.69], [3.329, 9.874, 15.884], [0.663, 9.718, 13.391], [3.859, 0.468, 20.102], [7.318, 0.409, 20.008], [9.547, 3.062, 17.614]]}, "structure_after_r2SCAN": {"cell_angstrom": [10.5, 10.5, 29.0], "elements": "O O Si O Si O O O O O Si Si O O O O O O O Si O O Si O O O O O Si O O O O Si O Si O Si O O Si O O O Si O O O Si O Si Si Si Si Si O O O O O O O O O Si Si Si Si O Si O Si O O O Hf O O O O O O O Hf Hf O O O O O Hf Hf O O O O O O Hf Hf O O Hf O Hf O O Hf Hf O Hf Hf O O Hf O Hf O O Hf O O O O O O Hf O Hf O O Hf O O O Hf O Hf Hf O O Hf Hf O O O O O Sc O O O O O Y Sc Y Y Sc Y Sc O O O", "tags": "11101100100001111100010011001010101110101001101101000000001100000111111121221212111222211121221111211111122112211222122221212222112211121122211211111111111111111111", "positions_angstrom": [[2.273, 0.379, 12.602], [10.225, 4.0, 9.361], [1.928, 0.611, 9.534], [2.556, 7.418, 8.771], [3.641, 0.918, 11.885], [7.426, 5.348, 16.241], [2.048, 0.667, 7.944], [3.734, 3.728, 6.011], [1.534, 9.571, 9.938], [0.396, 8.59, 7.727], [4.088, 7.032, 8.421], [5.14, 9.681, 6.892], [4.251, 5.845, 7.334], [0.214, 3.342, 11.909], [7.384, 10.175, 12.597], [7.695, 3.924, 12.656], [0.101, 7.373, 9.951], [4.074, 2.255, 12.648], [7.866, 5.01, 7.622], [4.957, 4.532, 6.695], [5.914, 10.472, 8.094], [8.321, 10.487, 9.211], [1.022, 4.642, 8.585], [4.654, 8.32, 7.631], [4.786, 10.313, 11.962], [6.447, 9.092, 10.336], [7.579, 8.41, 7.923], [7.849, 2.363, 8.361], [10.347, 2.806, 10.459], [9.134, 9.117, 5.85], [1.832, 8.539, 14.236], [1.551, 3.405, 7.673], [7.21, 4.275, 9.997], [1.189, 8.236, 9.075], [0.397, 1.207, 15.74], [10.001, 6.922, 11.401], [5.366, 7.812, 12.276], [7.139, 3.821, 8.441], [3.239, 6.54, 11.538], [9.204, 5.132, 5.479], [2.105, 5.358, 11.445], [6.347, 9.361, 5.817], [3.873, 10.435, 6.219], [2.005, 5.0, 9.828], [6.289, 10.304, 11.451], [7.524, 7.031, 5.736], [5.79, 5.375, 11.812], [0.73, 1.59, 9.929], [2.306, 0.413, 6.361], [3.259, 1.086, 10.293], [7.704, 5.474, 6.073], [7.001, 9.549, 8.917], [0.225, 5.644, 5.866], [2.143, 3.384, 6.131], [7.676, 8.526, 6.297], [5.615, 3.677, 7.912], [6.231, 4.824, 5.667], [2.024, 1.841, 5.627], [5.01, 6.751, 9.712], [8.888, 2.137, 10.775], [0.423, 7.21, 5.41], [0.58, 5.734, 7.46], [1.295, 9.807, 5.695], [1.266, 4.502, 5.302], [0.193, 8.676, 6.135], [4.838, 6.65, 11.319], [7.373, 4.946, 11.456], [7.872, 1.45, 9.716], [8.543, 6.135, 11.371], [9.389, 0.61, 15.652], [9.826, 8.242, 12.356], [5.403, 7.646, 13.929], [9.096, 6.933, 21.526], [2.569, 4.487, 15.021], [7.346, 9.685, 23.299], [5.599, 8.396, 22.919], [2.112, 0.193, 17.532], [2.101, 4.413, 21.336], [4.11, 8.586, 19.035], [3.85, 2.003, 23.358], [9.147, 0.323, 17.274], [10.322, 1.048, 13.126], [5.633, 3.222, 15.696], [9.102, 3.154, 22.924], [0.348, 0.569, 21.825], [5.604, 4.404, 21.339], [0.352, 2.003, 23.352], [0.334, 0.14, 19.516], [9.308, 7.97, 18.084], [1.856, 2.928, 17.427], [9.097, 8.397, 22.918], [7.553, 6.686, 17.831], [3.844, 9.687, 23.293], [7.348, 7.245, 23.346], [0.403, 2.894, 19.499], [2.112, 5.428, 17.771], [4.072, 3.276, 18.869], [3.202, 7.598, 16.356], [7.348, 5.814, 21.819], [7.514, 3.45, 16.417], [5.48, 6.067, 17.934], [7.091, 3.406, 18.391], [5.585, 10.031, 18.97], [4.982, 0.25, 17.225], [2.302, 9.744, 19.259], [3.845, 7.247, 23.345], [3.848, 4.442, 23.291], [0.444, 1.464, 17.839], [0.354, 6.735, 17.912], [0.344, 9.688, 23.29], [3.846, 5.816, 21.819], [9.197, 2.66, 13.262], [7.443, 5.651, 19.641], [7.352, 2.001, 23.36], [3.849, 0.569, 21.831], [0.35, 4.444, 23.287], [3.618, 6.903, 18.184], [5.602, 9.655, 21.341], [2.099, 6.935, 21.521], [5.602, 3.151, 22.926], [2.101, 1.683, 21.537], [6.915, 8.574, 18.409], [5.598, 6.929, 21.529], [1.73, 7.893, 18.754], [2.096, 9.659, 21.335], [9.1, 4.408, 21.336], [2.101, 3.155, 22.922], [5.601, 1.68, 21.544], [2.388, 6.699, 14.848], [0.674, 6.313, 15.898], [9.099, 1.684, 21.54], [7.35, 0.566, 21.832], [0.372, 5.49, 19.672], [10.384, 3.62, 14.467], [3.132, 1.497, 15.106], [2.097, 8.399, 22.915], [3.751, 5.59, 19.772], [5.586, 4.518, 19.256], [0.347, 5.818, 21.814], [7.353, 4.441, 23.294], [9.092, 9.658, 21.339], [9.256, 4.079, 19.193], [2.153, 4.049, 19.231], [0.349, 7.248, 23.341], [0.723, 6.039, 12.025], [4.405, 6.341, 14.199], [4.886, 8.98, 14.597], [8.349, 1.805, 15.074], [0.87, 4.24, 16.097], [6.961, 7.398, 14.276], [2.664, 4.269, 12.443], [9.287, 5.473, 17.798], [9.378, 9.716, 14.801], [6.527, 1.21, 10.595], [4.022, 2.174, 16.901], [8.774, 9.706, 19.022], [1.78, 2.426, 13.622], [4.588, 4.065, 13.82], [8.186, 8.716, 13.571], [3.295, 9.882, 15.588], [0.642, 9.742, 13.141], [3.845, 0.489, 19.765], [7.298, 0.416, 19.683], [9.523, 3.051, 17.346]]}, "run_times": ["melt and quench of 2 cells with the learned potential PET-MAD, 64 runs (164 atoms): 2,066 to 5,312 s each on 4 vCPUs (AMD EPYC, Intel Xeon).", "r²SCAN relaxation, 128 runs (164 atoms): 88 to 698 s each on 16 vCPUs (AMD EPYC, Intel Xeon).", "HSE06 single point, 4 runs (164 atoms): 453 to 908 s each on 16 vCPUs (AMD EPYC, Intel Xeon)."]}